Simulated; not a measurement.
{"kind": "the pinning of a ferroelectric domain wall by a point defect", "material": "ZrO₂", "phase": "the polar orthorhombic phase (Pca2₁), with its long axis a, its polar and spacer layers of oxygen stacked along b, and its polar axis c. Its non-polar parent is taken as the cubic fluorite", "condition": "on its own relaxed lattice", "wall": "180° wall on (010), with the tetragonal pattern reversed and the polar layers in register, which is locally Pbca", "domains": "B is A under the operation (a,b,−c) about a cation's site of the cubic fluorite. The tetragonal pattern is the oxygen columns' alternating shift along a.", "route": "As the wall moves, the threefold oxygens pass through the cations' plane, into the next tetrahedron along c. A layer that is half switched shears towards the monoclinic phase, and isn't counted as a form of this wall.", "defect": "Al in place of Zr paired with a vacancy of O, with a charge of +1", "site": "at (0, 0, 0) and (−0.25, −0.25, 0.25) of the non-polar parent's cell. The oxygen's site has 3 cation neighbours in A and 3 in B", "method": "Plane-wave PAW DFT at 0 K, with no applied field and no zero-point energy, in our DFT code, whose builds are named with the runs below. The main method is r²SCAN+rVV10, on whose forces the structures were relaxed. The periodic cell has 168 sites and two walls, and is 35 Å long. Its vectors are held at the clean cell's, midway through a step. The defect repeats every 7.3 Å along the wall, one to 54 Å², and every energy is for that area. A uniform background balances its charge, with no correction. Its images make a charged sheet, whose field can attract a wall that is more polarisable than a domain. One wall was put at 4 places, 5.1 Å apart. At each, the defect began on its own site, wherever the switching had carried that, and its diffusion wasn't searched. Deep in a domain the defect lies 12.0 Å or more from either wall. Each time DFT relaxed it, the learned potential PET-MAD then relaxed 11 shaken copies, and DFT tried the lowest other forms that it found, and those from the wall's other places, if any. PET-MAD also relaxed up to 24 starts each time with one nearby oxygen moved by about 1 Å. DFT tried up to three low forms from those, and any like forms from the other places, short of a hop, which lowered none of the structures. Switching carries one part of the defect along, and a wall that leaves it behind wasn't calculated. A wall's stated distance leaves out any slide or lean of under a fifth of a step. At its lowest place, the host's moves and any empty site count from a clean cell whose wall lies only about there, which can shift them by 0.1 Å or more. A climbing elastic band joins each place to the next. It began on the clean wall's path, and on another too where PET-MAD found a lower one from other orders of the moving rows. The values in r²SCAN, PBEsol, LDA and HSE06 are single points on the main method's structures, stretched to each one's own lattice, which tend to agree better than separate relaxations would. Our DFT code's energies are on a shifted 2×2×1 k-mesh, at a cutoff of 540 eV (510 in HSE06). Its search for lower electronic states was on for each of those points, which were closed shells, without spin.", "numerical_checks": "For 55 cases in AlN, GaN and ZnO, a cell of 1.5 or 2 times the area, with longer columns, changed 54 bindings by 0.012 eV on average (7% of their mean size, and 0.15 eV at most, though some under 0.04 eV rose by half or more), and one by 0.22 eV, or 46% (GaN's N vacancy with a charge of +3, which took another form in the wider cell). But the barrier through the defect, less the clean wall's, fell in 46 of the 47 that have one, on average by about 100% of its mean size, and in nine enough to change its sign. For three defects in PbTiO₃, at 2.25 times the area, those two changes were 27% and 87%. For six at HfO₂'s Pbca wall, at twice the area, they were 7% and 104%, and for a charged vacancy the second changed sign. At another of HfO₂'s (010) walls three bindings fell by 8 to 38%, most for a charged vacancy that had held the wall partway through a step. So barriers, and such bindings, hold only for the cell that is named. Other walls of fluorites, and the niobates, hadn't been compared so. In 16 cases VASP's bindings on the same structures differed by 4% on average. Three times as many shaken copies changed none of 15 defects in AlN, HfO₂ and PbTiO₃ by over 1 meV, but shakes can miss a lower form altogether. Only fluorites can have had such starts, and the method says if they did. ", "series": ["The 180° wall on (010), with the tetragonal pattern reversed and the polar layers in register, which is locally Pbca, moving so that the threefold oxygens pass through the cations' plane, into the next tetrahedron along c, in ZrO₂, on its own relaxed lattice, with a defect at (0, 0, 0) and (−0.25, −0.25, 0.25) of the non-polar parent's cell, in a supercell of 168 sites, changing the defect", "The 180° wall on (010), with the tetragonal pattern reversed and the polar layers in register, which is locally Pbca, moving so that the threefold oxygens pass through the cations' plane, into the next tetrahedron along c, with Al in place of a cation paired with a vacancy of O, with a charge of +1, at (0, 0, 0) and (−0.25, −0.25, 0.25) of the non-polar parent's cell, in a supercell of 168 sites, changing the crystal"], "lab_check": "No measured wall energy, barrier or binding energy was found for HfO₂ or ZrO₂, so these values are unchecked. Of the first twelve 180° walls calculated in Hf₀.₅Zr₀.₅O₂, the main method's lowest is the one that is locally Pbca, which is the one that has been imaged (PMC8814215). That is a weak test, since earlier calculations agree. A preprint's line scans find more La at two of HfO₂'s walls than in the domains (arXiv:2603.15041), and our mark, set beforehand, was that La paired with a vacancy binds by over 0.05 eV at more than half of the walls. It does so at four of the six that were calculated, one of them by only 0.07 eV, and the other two give no binding, since the vacancy hops. That too is weak, as it tests only a sign, and our rule for telling a hop was settled after those runs.", "frame": "The wall lies in the xy plane, with the domain A above it and B below, and a step moves it upwards, so that B grows. From the non-polar parent, A's cations are shifted against its anions towards +x, and B's towards −x, and at a 90° wall both towards +z as well. A row is a line of atoms along x.", "meanings": "The binding energy is how far the lowest of the wall's places lies below the defect deep in the domain that it prefers. It's about zero or negative for a defect that repels the wall. It's counted from the named site, and another may be far lower even in a domain. The highest climb is the largest rise from any place to a later one as the wall passes, where steps beyond those calculated are taken to have the clean barrier.", "binding_energy_eV": {"r²SCAN+rVV10": 0.038, "r²SCAN": 0.042, "PBEsol": 0.038, "LDA": 0.035, "HSE06": 0.044}, "energy_deep_in_B_less_that_deep_in_A_eV": {"r²SCAN+rVV10": 0.001, "r²SCAN": 0.0, "PBEsol": 0.0, "LDA": 0.001, "HSE06": 0.0}, "clean_wall's_barrier_eV": {"r²SCAN+rVV10": 0.656, "r²SCAN": 0.688, "PBEsol": 0.65, "LDA": 0.69, "HSE06": 0.768}, "barrier_of_the_step_through_the_defect_upwards_and_downwards_eV": {"r²SCAN+rVV10": [0.404, 0.404], "r²SCAN": [0.417, 0.431], "PBEsol": [0.396, 0.414], "LDA": [0.409, 0.425], "HSE06": [0.456, 0.476]}, "highest_climb_to_pass_the_defect_upwards_and_downwards_eV": {"r²SCAN+rVV10": [0.911, 0.949], "r²SCAN": [0.946, 0.988], "PBEsol": [0.893, 0.931], "LDA": [0.934, 0.969], "HSE06": [1.031, 1.075]}, "agreement": "The methods agree on the sign of the defect's binding energy to the wall, and span 20% of the largest value. The methods agree on the sign of the barrier of the step through the defect, as the mean of its two directions, less the clean wall's, and span 19% of the largest value. The methods agree on the sign of the highest climb to pass the defect, in the harder direction, less the clean wall's barrier, and span 9% of the largest value.", "as_the_wall_passes": {"states": ["defect deep in A", "wall 8.2 Å below the pair's middle", "top of band 1", "wall 3.2 Å below the pair's middle", "top of band 2", "wall 1.9 Å above the pair's middle", "top of band 3", "wall 6.9 Å above the pair's middle", "defect deep in B"], "energies_eV": {"r²SCAN+rVV10": [0.0, 0.026, 0.911, 0.046, 0.45, 0.046, 0.605, -0.038, 0.001], "r²SCAN": [0.0, 0.027, 0.946, 0.033, 0.45, 0.019, 0.609, -0.042, 0.0], "PBEsol": [0.0, 0.026, 0.893, 0.047, 0.444, 0.03, 0.585, -0.038, 0.0], "LDA": [0.0, 0.026, 0.934, 0.063, 0.473, 0.048, 0.638, -0.035, 0.001], "HSE06": [0.0, 0.028, 1.031, 0.021, 0.477, 0.002, 0.664, -0.045, 0.0]}}, "in_r²SCAN+rVV10": {"clean_wall_energy_mJ_per_m2": -23, "single_domain": {"lattice_Å": {"a": 5.271, "b": 5.06, "c": 5.083}, "change_of_polarisation_as_the_wall_passes_by_Berry_phases_µC_per_cm2": 132.8}, "deep_in_A": {"Al in place of Zr": {"distances_to_the_nearest_counter_ions_Å": [1.81, 1.87, 1.88, 1.9, 1.98, 3.05, 3.22, 3.53], "Bader_charge": 2.59}, "a vacancy of O": {"distances_of_the_nearest_counter_ions_from_the_empty_site_Å": [2.15, 2.42, 2.44, 3.27]}, "from_the_first_part_to_the_second_Å": [0.57, -0.98, -2.16], "furthest_move_of_a_host_atom": "O, by 0.92 Å"}, "deep_in_B": {"Al in place of Zr": {"distances_to_the_nearest_counter_ions_Å": [1.81, 1.87, 1.88, 1.9, 1.98, 3.05, 3.22, 3.53], "Bader_charge": 2.59}, "a vacancy of O": {"distances_of_the_nearest_counter_ions_from_the_empty_site_Å": [2.15, 2.41, 2.44, 3.28]}, "from_the_first_part_to_the_second_Å": [-0.56, -0.98, -2.16], "furthest_move_of_a_host_atom": "O, by 0.92 Å"}, "at_the_lowest_of_the_wall's_places": {"Al in place of Zr": {"distances_to_the_nearest_counter_ions_Å": [1.81, 1.87, 1.88, 1.9, 1.97, 3.01, 3.22, 3.52], "Bader_charge": 2.59}, "a vacancy of O": {"distances_of_the_nearest_counter_ions_from_the_empty_site_Å": [2.15, 2.41, 2.44, 3.28]}, "from_the_first_part_to_the_second_Å": [-0.56, -0.98, -2.17], "furthest_move_of_a_host_atom": "O, by 0.92 Å"}}, "from_the_last_filled_level_to_the_first_empty_one_on_the_k-mesh_deep_in_A_deep_in_B_and_at_the_lowest_place_eV": {"about": "The charged sheet bends the bands across this cell, which can narrow these by 1 eV or more, and in a squat cell its images can widen them. So they're neither the crystal's gap nor a lone defect's level.", "r²SCAN+rVV10": [4.1, 4.1, 4.12], "HSE06": [5.19, 5.19, 5.21], "with_the_walls_and_no_defect": {"r²SCAN+rVV10": 4.53, "HSE06": 5.66}}, "structure_in_r²SCAN+rVV10": {"about": "The atoms within 3.9 Å of the first-named part of the defect at the lowest of the wall's places, in Å from it.", "atoms": ["Al 0.000 0.000 0.000", "O -0.155 0.834 -1.600", "O -1.264 1.073 0.865", "O 1.260 1.120 0.836", "O 1.226 -1.372 0.470", "O -1.229 -1.478 0.431", "O -0.629 -0.851 2.818", "Zr -2.561 -0.381 1.865", "Zr 2.572 -0.373 1.879", "Zr 0.027 2.609 1.876", "O 2.912 0.367 -1.331", "Zr 0.004 -2.637 1.936", "Zr -2.666 2.261 -0.327", "Zr 2.678 2.245 -0.383", "O -3.159 0.458 -1.491", "O -0.242 -3.274 -1.313", "O 2.143 -2.238 -2.172", "Zr 0.281 2.275 -3.061", "Zr 2.416 -3.010 -0.327", "O -1.285 3.629 0.491", "Zr -2.405 -3.027 -0.383"]}, "run_times": ["r²SCAN+rVV10 relaxation of the unit cell in our DFT code, with starts or steps proposed by the learned potential PET-MAD, and its Berry phases (12 atoms): 42 s on 8 vCPUs (AMD EPYC).", "r²SCAN+rVV10 relaxations and elastic bands of a clean wall in our DFT code, with starts or steps proposed by the learned potential PET-MAD and a rough term for long-range fields (84 atoms): 971 s on 16 vCPUs (AMD EPYC).", "r²SCAN+rVV10 single points in our DFT code, with a search for lower electronic states, 3 runs (84 to 168 atoms): 196 to 1,031 s each on 16 vCPUs (AMD EPYC).", "r²SCAN+rVV10 relaxations and elastic bands of the clean wall in the defect's cell, in our DFT code, with starts or steps proposed by the learned potential PET-MAD (168 atoms): 1,750 s on 16 vCPUs (AMD EPYC).", "r²SCAN+rVV10 relaxations of the defect with the wall at one place, in our DFT code, with starts or steps proposed by the learned potential PET-MAD, 6 runs (167 atoms): 235 to 900 s each on 16 vCPUs (AMD EPYC, Intel Xeon).", "r²SCAN+rVV10 relaxations in our DFT code, where the defect's forms at the wall's places differed, from each other's, 2 runs (167 atoms): 6 to 2,781 s each on 16 vCPUs (AMD EPYC, Intel Xeon).", "a search by the learned potential PET-MAD for forms of the defect with one anion moved far, and r²SCAN+rVV10 relaxations in our DFT code of any low ones, 6 runs: 160 to 624 s each on 16 vCPUs (AMD EPYC, AMD EPYC 9755, AMD EPYC 9R45, Intel Xeon).", "r²SCAN+rVV10 elastic bands of one step of the wall, in our DFT code, with starts or steps proposed by the learned potential PET-MAD, 3 runs (167 atoms): 962 to 1,797 s each on 16 vCPUs (AMD EPYC, Intel Xeon 6975P-C).", "r²SCAN relaxation of the unit cell in our DFT code, with starts or steps proposed by the learned potential PET-MAD, and its Berry phases (12 atoms): 49 s on 8 vCPUs (AMD EPYC).", "r²SCAN single points in our DFT code, with a search for lower electronic states, 2 runs (167 to 168 atoms): 416 to 1,384 s each on 16 vCPUs (AMD EPYC).", "PBEsol relaxation of the unit cell in our DFT code, with starts or steps proposed by the learned potential PET-MAD, and its Berry phases (12 atoms): 51 s on 8 vCPUs (AMD EPYC).", "PBEsol single points in our DFT code, with a search for lower electronic states, 2 runs (167 to 168 atoms): 216 to 441 s each on 16 vCPUs (AMD EPYC 9755, Intel Xeon).", "LDA relaxation of the unit cell in our DFT code, with starts or steps proposed by the learned potential PET-MAD, and its Berry phases (12 atoms): 42 s on 8 vCPUs (AMD EPYC).", "LDA single points in our DFT code, with a search for lower electronic states, 2 runs (167 to 168 atoms): 222 to 356 s each on 16 vCPUs (AMD EPYC, Intel Xeon).", "HSE06 relaxation of the unit cell in our DFT code, with starts or steps proposed by the learned potential PET-MAD (12 atoms): 51 s on 8 vCPUs (AMD EPYC).", "HSE06 single points in our DFT code, with a search for lower electronic states, 2 runs (167 to 168 atoms): 2,705 to 5,577 s each on 16 vCPUs (AMD EPYC)."]}